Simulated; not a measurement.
{"formula": "CaInIrO6", "space_group": "P-31c", "property": "a calculation that gave no result", "of": {"calculation": "magnetocrystalline anisotropy", "settings": {"functional": "r2SCAN", "self-consistent": false}}, "method": {"name": "magnetocrystalline anisotropy, for the crystal as relaxed in r²SCAN", "program": "dft"}, "notes": ["The remaining notes are on the crystal's structure and ground state.", "Without a U, r²SCAN can turn an insulating oxide or halide with moments into a metal.", "The magnetic orders were compared without spin–orbit coupling, which is strong on Ir, and can change which is lowest.", "r²SCAN can give a metal moments that are too large, or that the real one lacks, and can choose the wrong order."], "caution": "The crystal's structure or ground state is in some doubt; see the notes after the results.", "structure": {"cell": {"a": 5.391, "c": 9.562}, "sites": [["Ca", "2b", 0, 0, 0], ["In", "2c", "1/3", "2/3", 0.25], ["Ir", "2d", "2/3", "1/3", 0.25], ["O", "12i", 0.0361, 0.3825, 0.638]], "relaxed_in": "r²SCAN", "starting_structure": "a calculated one from the Alexandria database"}, "ground_state": {"method": "r²SCAN", "program": "dft", "energy_above_hull_meV_per_atom": 120, "magnetic_order": "ferromagnetic"}, "notes_on_the_results": {"notes": ["The anisotropy is not settled, since the spins' response to spin–orbit coupling could not be solved.", "The remaining notes are on the crystal's structure and ground state.", "The Ir ions lie on a symmetry axis and, by a rough count from the net moment, may have their d level partly filled. Uniform strains that split it led to no clearly lower state, but no run started from a Jahn–Teller distortion that alternates from ion to ion. So r²SCAN could have missed a gap that needs such a distortion, or an order of the orbitals or charges."]}, "run_times": {"this_calculation": ["r²SCAN single point with force-theorem magnetic anisotropy, stopped by an error (18 atoms, 196 k-points, spin-polarised): 37 s on 16 vCPUs (AMD EPYC)."]}}